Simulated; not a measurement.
{"formula": "ZrTi4Co5", "space_group": "P4/mmm", "property": "magnetic moments under pressure", "method": {"name": "r²SCAN, from cells of slightly less and more volume with the shape and atoms relaxed, at 0 K", "program": "dft", "known_error": "In our tests of r²SCAN on three strongly magnetic metals, the net moment's fall with pressure was within 12% of the measured one in two of them, but three times too small in YFe₂, and in 29 crystals whose d ln m/d ln V was 1 or more, another meta-GGA found no magnetic order in half, and typically differed by a factor of two in the rest."}, "notes": ["The remaining notes are on the crystal's structure and ground state.", "r²SCAN puts the magnetic metals Cr, Fe and Co too low in energy beside many of their compounds, so one that has been made can seem unstable, most of all where that element is among its competing phases.", "r²SCAN can give a metal moments that are too large, or that the real one lacks, and can choose the wrong order."], "caution": "The crystal's structure or ground state is in some doubt; see the notes after the results.", "values": {"log_moment_slope_with_log_volume": 1.93, "hydrostatic_bulk_modulus_GPa": 153}, "structure": {"cell": {"a": 3.022, "c": 15.266}, "sites": [["Zr", "1a", 0, 0, 0], ["Ti", "2g", 0, 0, 0.208], ["Ti", "2g", 0, 0, 0.4028], ["Co", "1d", 0.5, 0.5, 0.5], ["Co", "2h", 0.5, 0.5, 0.1158], ["Co", "2h", 0.5, 0.5, 0.3061]], "relaxed_in": "r²SCAN", "starting_structure": "a calculated one from the Alexandria database"}, "ground_state": {"method": "r²SCAN", "program": "dft", "energy_above_hull_meV_per_atom": 17, "magnetic_order": "ferromagnetic", "kind_of_order_is_decided_in_this_method": false}, "notes_on_the_results": {"notes": ["With 2% less and more volume (steps of 0.02 in ln V), and the shape and atoms relaxed, in the same magnetic order, the pressure changes by +3.19 and −2.93 GPa, which is a bulk modulus of 153 GPa. Each 1% of volume changes a by 0.34% and c by 0.32%.", "The integral of the spin density's size, which is 0.96 μB per atom, changes by −3.86% when squeezed and by +3.87% when stretched, so d ln m/d ln V is 1.93. The net moment changes by +0.006 and −0.007 μB per formula unit.", "The remaining notes are on the crystal's structure and ground state.", "The magnetic order is undecided, since the lowest states are too close to rank with confidence."]}, "run_times": {"this_property": ["r²SCAN relaxation in a fixed cell, 5 runs (10 atoms, 676 k-points, spin-polarised): from 20 s (2 steps) to 36 s (4 steps) on 16 vCPUs, summing to 2.3 min."]}}